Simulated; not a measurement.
{"formula": "Ba2Ga3Si", "space_group": "Fmmm", "property": "orbital make-up of the electronic states", "method": {"name": "r²SCAN, with Löwdin's projections of the states", "program": "our DFT code", "known_error": "In our tests on 61 crystals, our DFT code and VASP agreed within 0.05 eV on a centre and 1 point on a share nine times in ten, but another choice of orbitals often changes a share by 10 to 60% of itself, and typically moves a centre by 0.1 eV, or by 0.3 for an early metal's d and 0.7 for a metal's p."}, "notes": ["Our DFT code projects the states on free atoms' orbitals, made orthogonal by Löwdin's method, and our own script averages over energy, so counts and shares are approximate.", "A shell's centre is the mean energy of the middle 80% of its filled states, over all its element's atoms, and its marks are the means around their 10% and 90% points. Its count includes its share of the bonds, so a formally empty shell has one too.", "Energies are from the Fermi level, and states are counted down to −17 eV. A shell may have gaps between its marks, so its centre is a mean and needn't be a level. Weight in a distant band can pull a mark far out, and the centre too.", "Densities of states are of both spins, and are converged to about 5%, except beside narrow peaks and in dips. Those at the Fermi level are averaged over about 0.1 eV, so beside a steep edge they take in its tail.", "The rest of the states lies in shells that aren't named, such as most elements' outer s, or in no orbital, as between the atoms. Most metals' empty p shells aren't projected on, so their neighbours' counts and shares take in part of that weight.", "The empty d shell of Ba is projected on for the shares, and not for the counts.", "The d shell of Ba is wide enough to take in part of the neighbours' states, so its weight at the Fermi level can be too high.", "These states are calculated without spin–orbit coupling, which would split Ba 5p."], "values": {"filled_shells": {"Ba 5p": {"electrons_per_atom": 6.0, "centre_eV": -13.7, "lower_mark_eV": -13.9, "upper_mark_eV": -13.1}, "Ga 4s": {"electrons_per_atom": 1.1, "centre_eV": -6.56, "lower_mark_eV": -8.9, "upper_mark_eV": -3.3}, "Ga 4p": {"electrons_per_atom": 2.6, "centre_eV": -2.37, "lower_mark_eV": -8.0, "upper_mark_eV": -0.4}, "Si 3p": {"electrons_per_atom": 3.3, "centre_eV": -2.41, "lower_mark_eV": -6.5, "upper_mark_eV": -0.7}}, "states_at_the_fermi_level_per_eV_per_atom": 0.4, "mean_states_per_eV_per_atom_in_ranges_from_the_fermi_level": {"−1.5 to 0 eV": 0.57, "−0.3 to 0 eV": 0.49, "0 to 0.3 eV": 0.34, "0 to 1.5 eV": 0.36}, "shares_at_the_fermi_level_percent": {"Ba 5d": 46, "Ga 4p": 39, "Si 3p": 10, "Ga 4s": 1, "the rest": 4}, "states_at_the_fermi_level_per_eV_per_atom_of_its_element": {"Ba 5d": 0.56, "Ga 4s": 0.005, "Ga 4p": 0.31, "Si 3p": 0.24}}, "structure": {"cell": {"a": 8.672, "b": 10.271, "c": 15.012}, "sites": [["Ba", "8f", 0.25, 0.25, 0.25], ["Ba", "8h", 0, 0.2436, 0], ["Ga", "8i", 0, 0, 0.3325], ["Ga", "16n", 0.2496, 0, 0.084], ["Si", "8i", 0, 0, 0.1673]], "relaxed_in": "r²SCAN", "starting_structure": "a calculated one from the Open Quantum Materials Database"}, "ground_state": {"method": "r²SCAN", "program": "our DFT code", "energy_above_hull_meV_per_atom": 0, "magnetic_order": "none"}, "notes_on_the_results": {"notes": ["Within 1.5 eV of the Fermi level the density of states, per eV and atom and averaged over about 0.1 eV, is highest (0.78) at −1.10 eV. It stays above half of that from −2.53 to −0.43 eV, which reaches beyond those 1.5 eV. Within 1.5 eV of the Fermi level it is lowest (0.30) at +1.00 eV."]}, "run_times": {"this_property": ["Our DFT code, r²SCAN single point with density of states, 2 runs (12 atoms, 6×6×6 k-mesh, 11×11×11 k-mesh for the density of states): 47 to 50 s each on 16 vCPUs (AMD EPYC).", "Of these, the runs added for the analysis of the shells (methods run: r²SCAN) used 13 vCPU-minutes.", "Of these, the runs added for the analysis of the Fermi level (methods run: r²SCAN) used 13 vCPU-minutes.", "A calculation may also rest on runs that weren't added for it."]}}